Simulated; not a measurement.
{"material": "amorphous Ba₃₅B₃₃Al₃₂ oxide", "family": "silicate glasses and oxynitrides", "design": {"base": "B", "second": "Ba", "second_percent": 35, "third": "Al", "third_percent": 32, "fourth": null, "fourth_percent": 0, "nitrogen": 0}, "nominal_atomic_percent": {"Al": 13.76, "B": 14.19, "Ba": 15.05, "O": 56.99}, "method": "One cell of this glass, which learned potentials quenched from the melt and DFT then relaxed. One cell's values scatter about the glass's. Springs kept the hot anions from pairing. So fast a quench leaves more disorder than a real glass has, and the composition may really crystallise or unmix. VASP then calculated the cells in r²SCAN+rVV10 at one k-point, without spin. A cell counts as relaxed if no force is over 0.15 eV/Å. A learned potential proposes how the ions follow a strain or a field, and directions in which it slides are pinned. That can leave one cell's modulus a fifth too high. The moduli are Voigt's averages, an upper bound. Neighbours are counted within 1.32 times the cation's usual distance to its three nearest anions, and their means are over the cations. The mean bond length averages each kind of bond's median. The formation energy is from the elements' crystals and molecules, whose runs had their own cutoff and k-meshes, with no correction. The electrons' responses are plain r²SCAN's. The spectrum is of independent electrons on a finer mesh, with the empty bands raised by HSE06's shift. Tauc's line is fitted where α is 30,000 to 200,000 per cm, and no gap is given where it ends well below the cells' lowest transitions. The index is at 633 nm, from ε∞ in a finite field, with that spectrum's dispersion.", "check_against_measurements": {"summary": "Against measurements on dense films and bulk glasses of oxides and oxynitrides, this method's mean error, and its root-mean-square error in a change, were: density 1% low and 5% (45 cases); Young's modulus 18% low and 21% (29 cases); index 1% high and 3% (34 cases); dielectric constant κ 3% low and 37% (76 cases); Tauc gap 13% low and 23% (31 cases, and 1 with no value). Over amorphous materials of all sorts, they were 1% high and 2% for 50 bond lengths, and 1% high and 13% for 53 coordination numbers. No formation energy or thermal conductivity was compared.", "properties": {"density": {"bar": "met", "least_change_taken_as_resolved": "12%"}, "Young's modulus": {"bar": "missed, with an error in a change of 21% (23% among films), against a bar of 11% and 64% for predicting no change", "least_change_taken_as_resolved": "26%"}, "refractive index": {"bar": "missed, with an error in a change of 4.1% among films, against a bar of 3.5% and 19% for predicting no change", "least_change_taken_as_resolved": "7%"}, "dielectric constant κ": {"bar": "missed, with an error in a change of 37% (45% among films), against a bar of 15% and 90% for predicting no change", "least_change_taken_as_resolved": "57%"}, "Tauc gap": {"bar": "missed, with an error in a change of 23%, against a bar of 9% and 39% for predicting no change", "least_change_taken_as_resolved": "26%"}, "mean bond length": {"bar": "missed, with an error in a change of 2.7% among films, against a bar of 2% and 22% for predicting no change", "least_change_taken_as_resolved": "4%"}, "mean coordination number": {"bar": "missed, with an error in a change of 13% (15% among films), against a bar of 10% and 69% for predicting no change", "least_change_taken_as_resolved": "17%"}}}, "atoms_in_the_cell": {"Al": 14, "B": 14, "Ba": 15, "O": 57}, "density_g_per_cm3": 3.931, "youngs_modulus_gpa": 44.838, "mean_coordination": 4.884, "mean_bond_length_angstrom": 2.236, "formation_energy_ev_per_atom": -3.049, "static_dielectric_constant": 10.449, "refractive_index": 1.672, "tauc_gap_ev": 5.806, "bulk_modulus_gpa": 46.515, "shear_modulus_gpa": 16.739, "electronic_dielectric_constant": 2.747, "hse06_gap_between_levels_at_gamma_ev": 5.201, "failures": [], "structure_from_the_learned_potential": {"cubic_cell_side_angstrom": 11.437, "positions_angstrom": {"Al": [[8.241, 5.004, 5.619], [7.96, 3.351, 0.4], [10.446, 5.032, 6.761], [5.255, 1.354, 11.262], [7.559, 6.46, 1.139], [4.516, 0.62, 6.075], [9.697, 1.975, 9.792], [5.507, 9.41, 5.103], [9.095, 10.715, 11.093], [0.162, 4.336, 9.564], [7.046, 0.358, 1.417], [9.293, 4.713, 2.804], [4.965, 2.527, 8.378], [1.937, 4.11, 11.153]], "B": [[3.843, 7.551, 5.294], [6.145, 0.267, 3.776], [8.087, 11.405, 8.641], [0.014, 3.812, 4.595], [10.735, 10.633, 5.252], [2.353, 5.303, 2.744], [8.928, 8.008, 10.516], [5.535, 4.526, 6.455], [6.071, 7.626, 6.687], [0.327, 9.988, 3.092], [2.201, 8.061, 9.8], [3.088, 0.82, 9.164], [3.376, 2.958, 0.792], [0.288, 6.936, 8.36]], "Ba": [[2.904, 5.529, 7.444], [2.035, 9.704, 6.804], [4.466, 8.626, 1.651], [5.426, 9.833, 9.006], [1.328, 11.163, 11.233], [11.417, 7.174, 0.561], [5.562, 4.281, 2.889], [7.268, 5.237, 9.195], [9.053, 8.639, 7.325], [0.857, 1.737, 7.086], [10.091, 1.231, 2.511], [8.42, 8.847, 3.063], [2.546, 1.523, 3.466], [8.085, 1.435, 6.038], [0.267, 7.087, 4.475]], "O": [[2.115, 2.452, 0.466], [6.302, 7.121, 2.14], [3.297, 1.955, 8.432], [0.218, 7.653, 7.252], [5.608, 1.512, 7.105], [2.06, 11.42, 8.808], [7.096, 4.892, 0.518], [7.006, 1.885, 0.6], [4.252, 8.437, 4.326], [7.823, 10.859, 9.89], [5.126, 4.199, 7.779], [7.591, 10.78, 7.554], [2.585, 7.136, 5.409], [0.294, 4.731, 11.284], [4.79, 10.319, 6.391], [8.465, 10.79, 1.287], [9.212, 7.202, 9.487], [2.701, 4.217, 3.268], [4.374, 2.176, 1.246], [7.894, 7.741, 11.397], [8.757, 3.335, 10.307], [3.872, 0.469, 10.263], [0.386, 9.988, 4.536], [6.171, 10.312, 3.757], [8.017, 4.485, 3.999], [11.061, 2.783, 9.072], [3.102, 8.173, 8.818], [9.473, 6.275, 5.919], [10.18, 0.668, 10.947], [4.769, 4.313, 5.401], [6.5, 7.6, 7.948], [1.992, 6.442, 2.323], [5.636, 2.473, 9.947], [11.156, 5.583, 8.325], [5.196, 0.958, 4.443], [10.953, 10.844, 6.56], [0.995, 7.227, 9.506], [10.861, 4.645, 3.654], [0.396, 4.459, 5.82], [9.598, 10.91, 4.553], [9.167, 3.846, 6.651], [6.751, 5.199, 6.448], [0.865, 11.052, 2.439], [6.765, 8.302, 5.665], [1.93, 4.279, 9.419], [4.732, 7.254, 6.363], [5.606, 11.157, 0.675], [7.139, 0.916, 3.111], [9.112, 3.374, 1.722], [8.863, 1.094, 8.508], [2.227, 8.568, 11.061], [3.466, 4.33, 0.582], [11.146, 8.919, 2.54], [2.816, 0.731, 5.785], [9.108, 6.311, 2.061], [0.196, 2.491, 4.429], [9.771, 9.118, 10.784]]}}, "structure_relaxed_by_dft": {"cubic_cell_side_angstrom": 11.394, "positions_angstrom": {"Al": [[8.195, 5.019, 5.581], [7.917, 3.311, 0.392], [10.395, 5.036, 6.74], [5.262, 1.366, 11.235], [7.509, 6.435, 1.092], [4.507, 0.628, 6.08], [9.643, 1.941, 9.767], [5.48, 9.365, 5.064], [9.037, 10.613, 11.065], [0.125, 4.284, 9.562], [7.014, 0.301, 1.428], [9.266, 4.699, 2.755], [4.95, 2.56, 8.377], [1.908, 4.085, 11.148]], "B": [[3.828, 7.49, 5.262], [6.126, 0.294, 3.764], [8.022, 11.334, 8.605], [0.014, 3.803, 4.549], [10.719, 10.594, 5.262], [2.344, 5.325, 2.729], [8.916, 7.92, 10.383], [5.492, 4.541, 6.424], [6.073, 7.571, 6.635], [0.368, 9.956, 3.093], [2.18, 8.016, 9.776], [3.103, 0.836, 9.13], [3.406, 2.987, 0.811], [0.245, 6.898, 8.355]], "Ba": [[2.872, 5.513, 7.451], [2.037, 9.655, 6.776], [4.388, 8.661, 1.623], [5.379, 9.758, 8.984], [1.316, 11.139, 11.172], [11.367, 7.143, 0.584], [5.519, 4.378, 2.918], [7.253, 5.242, 9.162], [9.034, 8.649, 7.226], [0.878, 1.763, 7.043], [10.059, 1.203, 2.479], [8.361, 8.761, 3.133], [2.569, 1.547, 3.451], [8.024, 1.448, 6.03], [0.267, 7.07, 4.457]], "O": [[2.145, 2.445, 0.504], [6.279, 7.144, 2.098], [3.276, 1.997, 8.422], [0.221, 7.587, 7.22], [5.584, 1.513, 7.128], [2.103, 11.359, 8.755], [7.038, 4.838, 0.553], [7.036, 1.794, 0.551], [4.232, 8.381, 4.285], [7.775, 10.753, 9.85], [5.131, 4.221, 7.764], [7.516, 10.728, 7.508], [2.575, 7.061, 5.375], [0.259, 4.683, 11.287], [4.777, 10.276, 6.36], [8.411, 10.66, 1.305], [9.273, 7.174, 9.326], [2.652, 4.235, 3.271], [4.426, 2.233, 1.268], [7.83, 7.574, 11.175], [8.738, 3.338, 10.263], [3.887, 0.49, 10.234], [0.423, 9.971, 4.538], [6.108, 10.289, 3.716], [7.995, 4.489, 3.959], [11.035, 2.712, 9.067], [3.094, 8.082, 8.794], [9.436, 6.28, 5.865], [10.109, 0.627, 10.93], [4.69, 4.293, 5.401], [6.512, 7.585, 7.896], [2.02, 6.477, 2.307], [5.617, 2.524, 9.947], [11.104, 5.529, 8.314], [5.212, 0.994, 4.469], [10.935, 10.813, 6.574], [0.957, 7.217, 9.497], [10.836, 4.644, 3.597], [0.373, 4.449, 5.785], [9.563, 10.826, 4.57], [9.095, 3.869, 6.643], [6.69, 5.249, 6.363], [0.951, 10.996, 2.432], [6.753, 8.252, 5.591], [1.898, 4.255, 9.42], [4.726, 7.207, 6.325], [5.534, 11.103, 0.726], [7.135, 0.925, 3.102], [9.089, 3.343, 1.699], [8.795, 1.073, 8.489], [2.218, 8.56, 11.028], [3.446, 4.367, 0.597], [11.112, 8.901, 2.545], [2.811, 0.729, 5.767], [9.064, 6.301, 2.013], [0.192, 2.476, 4.385], [9.725, 9.025, 10.757]]}}, "run_times": ["melt and quench on the learned potential PET-MAD-S 1.6 (with VASP's single points, to correct its pressure), 6 runs (100 atoms): 7,331 to 7,776 s each on 4 vCPUs (AMD EPYC).", "r²SCAN+rVV10 relaxation in VASP, 6 runs (100 atoms): 244 to 1,265 s each on 16 vCPUs (AMD EPYC, Intel Xeon).", "r²SCAN response to a field in VASP, 4 runs (100 atoms): 560 to 1,013 s each on 16 vCPUs (AMD EPYC, Intel Xeon).", "r²SCAN+rVV10 force constants in VASP, 4 runs (100 atoms): 350 to 1,020 s each on 16 vCPUs (Intel Xeon).", "r²SCAN+rVV10 elastic constants in VASP, 6 runs (100 atoms): 533 to 1,176 s each on 16 vCPUs (AMD EPYC, Intel Xeon).", "HSE06 levels in VASP, 4 runs (100 atoms): 134 to 337 s each on 16 vCPUs (AMD EPYC, Intel Xeon).", "r²SCAN optical spectrum in VASP, 4 runs (100 atoms): 423 to 597 s each on 16 vCPUs (AMD EPYC)."]}